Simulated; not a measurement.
{"material": "P6₄22 TaSi₂(10-10) on Cmcm YGe₃(010)", "family": "joints between two conductors", "design": {"substrate": "YGe3", "film": "TaSi2", "fit": 1}, "method": "One abrupt interface between two stoichiometric slabs in vacuum, at 0 K, with the film strained to the substrate. Indices are on the axes of each space group's standard setting. Each crystal was relaxed beforehand in r²SCAN+rVV10 in VASP. The learned potential PET-MAD ranked its faces and endings, and with D3 chose the arrangement, and but for magnetic metals and some other magnets set the film's thinning and inner displacements and each slab's far face, which DFT holds as they are. r²SCAN+rVV10 in our DFT code (PAW, 480 eV, dipole correction) relaxed up to 6 Å on each side of the interface, and the same atoms of each slab alone, for up to three pairs of endings. The values are those of the pair with the highest work of separation less the cost of its two cuts, which is the potential's less what the bare slabs gain in DFT. That pair's bare substrate is then looked up in a table, made once beforehand, of the slabs that this library's calculations relaxed for the same cut of that face. The lowest in the same cell and on the same k-mesh is taken, unless one on another mesh, or in a smaller cell that tiles this one, is clearly lower. Any with more paired anions is passed over. The table's slab is run as it stands, in this cell and on this k-mesh, and here it's 0.25 J/m² lower than the search's own. So the work of separation, the substrate's bare levels and the contact potential are that slab's. The bare film is the search's own, and may not be its lowest.", "check_against_measurements": {"summary": "The works were compared with published values for 30 pairs. The 6 pairs of solid elements, whose values rest on estimated surface energies, were 0.27 J/m² off (root mean square), but the 24 of a metal on a carbide, nitride or boride, mostly measured as liquid drops and then raised by 28% (the median by which the solid metals' calculated surface energies exceed their liquids' measured surface tensions), were 1.3 J/m² too high on average, and their differences hardly beat predicting none (1.15 against 1.26 J/m²). The work functions of 41 faces, nearly all of elements, were 0.31 eV off, and 0.11 eV too low on average. Works between other compounds, and the distance, are unchecked. About a fifth of the library was added after this comparison: most of its magnets, ordered alloys and semimetals, every crystal of over 24 atoms, and those with Pr, Nd or a noble gas.", "properties": {"work of separation": {"bar": "missed, with an error in a change of 1.18 J/m², against a bar of 0.45 and 1.44 for predicting no change", "least_change_taken_as_resolved": "1.45 J/m²"}, "contact potential": {"bar": "missed, with an error in a change of 0.41 eV, against a bar of 0.30 and 0.82 for predicting no change", "least_change_taken_as_resolved": "0.45 eV"}}}, "warnings": ["Nothing tests how far the two crystals would react in time, or whether this interface could be grown. Other faces, endings or oxygen contents can give very different values."], "caution": "Some of these results are doubtful; see the notes after them.", "substrate": {"formula": "YGe3", "space_group": "Cmcm", "lattice_lengths_A": [3.998, 21.045, 3.886], "face": "(010)", "cells_in_the_ending": 1, "outer_planes_before_relaxing": "Ge₂, Y at 2.3 Å", "on_the_relaxed_bare_face": "each element's outermost atom lies at a depth of 0.0 Å for Ge and 2.7 Å for Y", "bare_work_function_eV": 4.94}, "film": {"formula": "TaSi2", "space_group": "P6_422", "lattice_lengths_A": [4.767, 4.767, 6.553], "face": "(10-10)", "cells_in_the_ending": 1, "outer_planes_before_relaxing": "Ta, Si₂ at 0.7 Å, Si at 1.3 Å, Ta₂ at 2.1 Å", "on_the_relaxed_bare_face": "each element's outermost atom lies at a depth of 0.0 Å for Ta and 0.3 Å for Si", "note": "The lattice lengths are the unstrained crystal's, and the bare levels the strained film's.", "bare_work_function_eV": 3.84}, "fit": "3 cells of TaSi₂(10-10) on 6 of YGe₃(010), with [1-21-3] along [100], in 93.2 Å² and 177 atoms; the film is strained by +1.5% and −1.9% in the plane and +0.2% along its normal", "values": {"work_of_separation_J_per_m2": 2.44, "shortest_distance_across_A": 2.41, "contact_potential_eV": -1.1}, "standard_errors": {"work_of_separation_J_per_m2": 0.11, "shortest_distance_across_A": 0.06, "contact_potential_eV": 1.45}, "definitions": {"work_of_separation_J_per_m2": "The energy to part the interface into two relaxed slabs, with the film still strained.", "shortest_distance_across_A": "The shortest distance between an atom of the substrate and one of the film.", "contact_potential_eV": "The film's work function less the substrate's, on the bare faces that join.", "standard_errors": "Rough allowances for tied endings or joined cells, a field in a slab, charge in r²SCAN's bands or a semimetal's gap on the k-mesh. They aren't statistical, and leave out the method's own error."}, "search": ["the learned potential PET-MAD, with D3's dispersion, relaxed 48 placings of 6 pairs of endings, and has a work of separation of 2.92 J/m² for this one, against its own bare slabs", "YGe₃ ends, before relaxing and in one cell of its face, in Ge₂, Y at 2.3 Å", "TaSi₂ ends, before relaxing and in one cell of its face, in Ta, Si₂ at 0.7 Å, Si at 1.3 Å, Ta₂ at 2.1 Å", "TaSi₂ is chiral, and the search may have laid it in either hand"], "other_endings": ["with YGe₃ ending in Y, Ge at 1.0 Å, Ge at 2.6 Å and TaSi₂ ending in Si₂, Si at 0.7 Å, Ta₂ at 1.4 Å, Si at 2.2 Å, the search's own cells rank 0.07 J/m² behind in the same DFT, and that pair was taken no further", "with YGe₃ ending in Y, Ge at 1.0 Å, Ge at 2.6 Å, the search's own cells rank 0.18 J/m² behind in the same DFT, and that pair was taken no further", "another pair of endings ties with the first, in this ranking or in the potential's alone, so its values could have come first"], "bonding": "shortest distance across 2.41 Å (Si–Ge, the film's atom first); contacts within 1.17 times their covalent radii and 0.7 Å of both atoms' shortest: Si–Ge 6.4 per nm² at 2.41–2.55 Å, Ta–Ge 13.9 per nm² at 2.49–3.20 Å", "structure": {"cell_A": [[0.0, 7.997, 0.0], [-11.659, 0.0, 0.0], [0.0, 0.0, 44.8]], "symbols": "Ge Ge Y Ge Ge Y Ge Ge Ge Ge Y Ge Ge Y Ge Ge Ge Ge Y Ge Ge Y Ge Ge Ge Ge Y Ge Ge Y Ge Ge Ge Ge Y Ge Ge Y Ge Ge Ge Ge Y Ge Ge Y Ge Ge Ge Ge Y Ge Ge Y Ge Ge Ge Ge Y Ge Ge Y Ge Ge Ge Ge Y Ge Ge Y Ge Ge Ge Ge Y Ge Ge Y Ge Ge Ge Ge Y Ge Ge Y Ge Ge Ge Ge Y Ge Ge Y Ge Ge Si Si Si Ta Ta Si Si Si Ta Si Si Si Ta Ta Si Si Si Ta Si Si Si Ta Ta Si Si Si Ta Si Si Si Ta Ta Si Si Si Ta Si Si Si Ta Ta Si Si Si Ta Si Si Si Ta Ta Si Si Si Ta Si Si Si Ta Ta Si Si Si Ta Si Si Si Ta Ta Si Si Si Ta Si Si Si Ta Ta Si Si Si Ta", "substrate_atoms": 96, "positions_from_the_learned_potential_A": [[-6.8, 1.99, 6.56], [-4.83, 0.0, 6.58], [-4.86, 2.0, 9.03], [-6.8, 7.99, 9.9], [-4.86, 0.0, 11.51], [-6.8, 2.0, 12.48], [-6.8, 0.0, 14.72], [-4.86, 2.0, 14.76], [-6.8, 0.0, 17.19], [-4.86, 2.0, 17.23], [-4.86, 0.0, 19.47], [-6.8, 2.0, 20.44], [-4.85, 1.98, 22.04], [-6.8, 4.09, 22.86], [-6.75, 1.98, 24.64], [-5.1, 0.09, 25.41], [-6.8, 5.99, 6.56], [-4.83, 4.0, 6.58], [-4.86, 5.99, 9.03], [-6.8, 3.99, 9.9], [-4.86, 4.0, 11.51], [-6.8, 6.0, 12.48], [-6.8, 4.0, 14.72], [-4.86, 6.0, 14.76], [-6.8, 4.0, 17.19], [-4.86, 6.0, 17.23], [-4.86, 4.0, 19.47], [-6.8, 6.0, 20.44], [-4.82, 5.99, 22.05], [-6.81, 7.91, 22.83], [-6.81, 6.0, 25.54], [-4.87, 3.74, 25.29], [-2.91, 1.99, 6.56], [-0.94, 0.0, 6.58], [-0.97, 2.0, 9.03], [-2.92, 7.99, 9.9], [-0.97, 0.0, 11.51], [-2.91, 2.0, 12.48], [-2.91, 0.0, 14.72], [-0.97, 2.0, 14.76], [-2.91, 0.0, 17.19], [-0.97, 2.0, 17.23], [-0.97, 0.0, 19.47], [-2.91, 2.0, 20.44], [-0.97, 2.0, 22.03], [-2.91, 3.95, 22.93], [-2.81, 2.03, 25.78], [-0.9, 0.07, 25.18], [-2.91, 5.99, 6.56], [-0.94, 4.0, 6.58], [-0.97, 5.99, 9.03], [-2.92, 3.99, 9.9], [-0.97, 4.0, 11.51], [-2.91, 6.0, 12.48], [-2.91, 4.0, 14.72], [-0.97, 6.0, 14.76], [-2.91, 4.0, 17.19], [-0.97, 6.0, 17.23], [-0.97, 4.0, 19.47], [-2.91, 6.0, 20.44], [-0.97, 6.0, 22.07], [-2.94, 7.99, 23.07], [-2.92, 5.71, 25.15], [-1.05, 3.96, 25.18], [-10.69, 1.99, 6.56], [-8.72, 0.0, 6.58], [-8.74, 2.0, 9.03], [-10.69, 7.99, 9.9], [-8.74, 0.0, 11.51], [-10.69, 2.0, 12.48], [-10.69, 0.0, 14.72], [-8.74, 2.0, 14.76], [-10.69, 0.0, 17.19], [-8.74, 2.0, 17.23], [-8.74, 0.0, 19.47], [-10.69, 2.0, 20.44], [-8.75, 2.03, 22.04], [-10.66, 4.01, 23.07], [-10.79, 2.0, 25.78], [-8.73, 0.32, 25.28], [-10.69, 5.99, 6.56], [-8.72, 4.0, 6.58], [-8.74, 5.99, 9.03], [-10.69, 3.99, 9.9], [-8.74, 4.0, 11.51], [-10.69, 6.0, 12.48], [-10.69, 4.0, 14.72], [-8.74, 6.0, 14.76], [-10.69, 4.0, 17.19], [-8.74, 6.0, 17.23], [-8.74, 4.0, 19.47], [-10.69, 6.0, 20.44], [-8.79, 6.0, 22.05], [-10.69, 0.06, 22.93], [-10.68, 6.32, 25.16], [-8.5, 3.86, 25.42], [-0.66, 0.21, 38.24], [-9.08, 1.17, 38.23], [-10.7, 4.68, 37.83], [-10.34, 7.1, 37.09], [-11.06, 2.27, 37.09], [-8.76, 3.35, 36.47], [-9.14, 0.92, 35.66], [-0.6, 0.44, 35.66], [-6.81, 2.02, 35.06], [-10.43, 7.14, 34.39], [-10.97, 2.22, 34.39], [-8.75, 3.35, 33.79], [-0.66, 0.47, 33.01], [-9.08, 0.9, 33.01], [-6.81, 2.02, 32.31], [-11.06, 2.26, 31.6], [-10.35, 7.1, 31.6], [-8.77, 3.33, 31.01], [-0.7, 0.51, 30.31], [-9.04, 0.85, 30.35], [-10.7, 4.66, 29.71], [-10.37, 7.09, 28.94], [-11.01, 2.23, 28.84], [-8.7, 3.36, 28.18], [-8.99, 0.84, 27.66], [-0.61, 0.37, 27.61], [-6.82, 2.02, 27.1], [-4.54, 2.87, 38.24], [-1.31, 3.83, 38.23], [-2.93, 7.35, 37.83], [-2.56, 1.77, 37.09], [-3.29, 4.93, 37.09], [-0.98, 6.01, 36.47], [-1.37, 3.59, 35.66], [-4.48, 3.11, 35.66], [-10.7, 4.68, 35.06], [-2.66, 1.81, 34.39], [-3.19, 4.89, 34.39], [-0.98, 6.02, 33.79], [-4.55, 3.14, 33.01], [-1.3, 3.56, 33.01], [-10.7, 4.68, 32.29], [-3.28, 4.93, 31.61], [-2.57, 1.77, 31.6], [-0.98, 6.02, 30.97], [-4.58, 3.18, 30.34], [-1.27, 3.52, 30.31], [-2.93, 7.37, 29.7], [-2.61, 1.8, 28.84], [-3.25, 4.93, 28.94], [-0.98, 6.01, 28.11], [-1.35, 3.66, 27.61], [-4.63, 3.19, 27.66], [-10.69, 4.53, 26.92], [-8.43, 5.54, 38.24], [-5.2, 6.5, 38.23], [-6.81, 2.01, 37.83], [-6.45, 4.43, 37.09], [-7.18, 7.6, 37.09], [-4.87, 0.68, 36.47], [-5.26, 6.25, 35.66], [-8.37, 5.78, 35.66], [-2.93, 7.35, 35.06], [-6.55, 4.48, 34.39], [-7.08, 7.56, 34.39], [-4.87, 0.69, 33.79], [-8.43, 5.81, 33.01], [-5.19, 6.23, 33.01], [-2.92, 7.35, 32.29], [-7.16, 7.6, 31.63], [-6.46, 4.44, 31.62], [-4.86, 0.7, 31.01], [-8.49, 5.8, 30.33], [-5.13, 6.22, 30.34], [-6.82, 2.02, 29.77], [-6.5, 4.49, 28.99], [-7.12, 7.54, 28.99], [-4.92, 0.67, 28.17], [-5.16, 6.25, 27.53], [-8.46, 5.77, 27.52], [-2.93, 7.5, 26.92]], "relaxed_positions_A": [[-6.8, 1.99, 6.56], [-4.83, 0.0, 6.58], [-4.86, 2.0, 9.03], [-6.8, 7.99, 9.9], [-4.86, 0.0, 11.51], [-6.8, 2.0, 12.48], [-6.8, 0.0, 14.72], [-4.86, 2.0, 14.76], [-6.8, 0.0, 17.19], [-4.86, 2.0, 17.23], [-4.86, 0.0, 19.47], [-6.8, 2.0, 20.44], [-4.85, 1.96, 22.02], [-6.79, 4.07, 22.84], [-6.78, 2.01, 24.65], [-5.14, 0.17, 25.48], [-6.8, 5.99, 6.56], [-4.83, 4.0, 6.58], [-4.86, 5.99, 9.03], [-6.8, 3.99, 9.9], [-4.86, 4.0, 11.51], [-6.8, 6.0, 12.48], [-6.8, 4.0, 14.72], [-4.86, 6.0, 14.76], [-6.8, 4.0, 17.19], [-4.86, 6.0, 17.23], [-4.86, 4.0, 19.47], [-6.8, 6.0, 20.44], [-4.82, 5.99, 22.04], [-6.81, 7.93, 22.84], [-6.8, 5.98, 25.71], [-4.82, 3.73, 25.28], [-2.91, 1.99, 6.56], [-0.94, 0.0, 6.58], [-0.97, 2.0, 9.03], [-2.92, 7.99, 9.9], [-0.97, 0.0, 11.51], [-2.91, 2.0, 12.48], [-2.91, 0.0, 14.72], [-0.97, 2.0, 14.76], [-2.91, 0.0, 17.19], [-0.97, 2.0, 17.23], [-0.97, 0.0, 19.47], [-2.91, 2.0, 20.44], [-0.97, 2.0, 22.04], [-2.92, 3.94, 22.95], [-2.82, 2.0, 25.71], [-0.88, 0.1, 25.2], [-2.91, 5.99, 6.56], [-0.94, 4.0, 6.58], [-0.97, 5.99, 9.03], [-2.92, 3.99, 9.9], [-0.97, 4.0, 11.51], [-2.91, 6.0, 12.48], [-2.91, 4.0, 14.72], [-0.97, 6.0, 14.76], [-2.91, 4.0, 17.19], [-0.97, 6.0, 17.23], [-0.97, 4.0, 19.47], [-2.91, 6.0, 20.44], [-0.97, 6.0, 22.09], [-2.97, 7.97, 23.11], [-2.95, 5.69, 25.21], [-1.07, 3.92, 25.2], [-10.69, 1.99, 6.56], [-8.72, 0.0, 6.58], [-8.74, 2.0, 9.03], [-10.69, 7.99, 9.9], [-8.74, 0.0, 11.51], [-10.69, 2.0, 12.48], [-10.69, 0.0, 14.72], [-8.74, 2.0, 14.76], [-10.69, 0.0, 17.19], [-8.74, 2.0, 17.23], [-8.74, 0.0, 19.47], [-10.69, 2.0, 20.44], [-8.75, 2.05, 22.02], [-10.63, 4.03, 23.12], [-10.8, 2.02, 25.72], [-8.79, 0.33, 25.28], [-10.69, 5.99, 6.56], [-8.72, 4.0, 6.58], [-8.74, 5.99, 9.03], [-10.69, 3.99, 9.9], [-8.74, 4.0, 11.51], [-10.69, 6.0, 12.48], [-10.69, 4.0, 14.72], [-8.74, 6.0, 14.76], [-10.69, 4.0, 17.19], [-8.74, 6.0, 17.23], [-8.74, 4.0, 19.47], [-10.69, 6.0, 20.44], [-8.78, 6.01, 22.03], [-10.69, 0.06, 22.95], [-10.65, 6.33, 25.22], [-8.48, 3.82, 25.48], [-0.65, 0.2, 38.35], [-9.08, 1.16, 38.34], [-10.7, 4.67, 37.94], [-10.33, 7.09, 37.2], [-11.06, 2.26, 37.2], [-8.75, 3.34, 36.58], [-9.14, 0.91, 35.77], [-0.6, 0.44, 35.77], [-6.81, 2.01, 35.16], [-10.43, 7.13, 34.5], [-10.96, 2.22, 34.5], [-8.75, 3.34, 33.9], [-0.66, 0.47, 33.12], [-9.07, 0.89, 33.12], [-6.81, 2.01, 32.41], [-11.06, 2.25, 31.68], [-10.34, 7.1, 31.69], [-8.76, 3.32, 31.1], [-0.7, 0.5, 30.38], [-9.02, 0.85, 30.4], [-10.7, 4.65, 29.77], [-10.38, 7.1, 29.02], [-11.02, 2.23, 28.9], [-8.71, 3.35, 28.22], [-8.98, 0.78, 27.64], [-0.63, 0.38, 27.63], [-6.81, 2.01, 27.15], [-4.54, 2.86, 38.35], [-1.31, 3.82, 38.34], [-2.92, 7.34, 37.94], [-2.56, 1.76, 37.2], [-3.29, 4.92, 37.2], [-0.98, 6.01, 36.58], [-1.37, 3.58, 35.77], [-4.48, 3.1, 35.77], [-10.7, 4.67, 35.16], [-2.66, 1.8, 34.5], [-3.19, 4.88, 34.5], [-0.98, 6.01, 33.9], [-4.55, 3.13, 33.12], [-1.3, 3.55, 33.12], [-10.7, 4.67, 32.39], [-3.28, 4.92, 31.69], [-2.56, 1.77, 31.68], [-0.98, 6.01, 31.05], [-4.6, 3.17, 30.4], [-1.26, 3.52, 30.38], [-2.92, 7.36, 29.77], [-2.6, 1.79, 28.9], [-3.24, 4.91, 29.02], [-0.98, 6.01, 28.16], [-1.33, 3.64, 27.63], [-4.64, 3.24, 27.64], [-10.69, 4.51, 26.97], [-8.43, 5.53, 38.35], [-5.19, 6.49, 38.34], [-6.81, 2.01, 37.94], [-6.45, 4.42, 37.2], [-7.18, 7.59, 37.2], [-4.87, 0.67, 36.58], [-5.25, 6.24, 35.77], [-8.37, 5.77, 35.77], [-2.92, 7.34, 35.16], [-6.55, 4.47, 34.5], [-7.08, 7.55, 34.5], [-4.87, 0.68, 33.9], [-8.43, 5.8, 33.12], [-5.19, 6.22, 33.12], [-2.92, 7.34, 32.39], [-7.16, 7.59, 31.7], [-6.46, 4.43, 31.7], [-4.86, 0.69, 31.1], [-8.5, 5.79, 30.4], [-5.12, 6.22, 30.4], [-6.81, 2.01, 29.84], [-6.51, 4.48, 29.05], [-7.11, 7.53, 29.05], [-4.91, 0.67, 28.22], [-5.1, 6.24, 27.6], [-8.51, 5.78, 27.59], [-2.93, 7.51, 26.97]], "largest_force_eV_per_A": 0.076}, "notes_on_the_results": {"warnings": ["Alone, the slab of YGe₃ has rearranged, moving an atom of Ge by 2.2 Å. Its bare levels are that slab's, and the work is measured against it.", "The method joins the film to the table's slab again only where under 0.5 J/m² of work is left, so this joined cell is the search's own, and may not be the lowest. A lower one would have a higher work, and could have another line-up and dipole.", "The comparison with measurements had each search's own bare slabs and joined cell, so it doesn't test a work that is found this way."]}, "run_times": ["structure search with the learned potential PET-MAD and D3 (177 atoms): 281 s on 16 vCPUs (Intel Xeon).", "r²SCAN+rVV10 relaxation of a slab in our DFT code, 6 runs (81 to 177 atoms): 133 to 731 s each on 16 vCPUs (Intel Xeon).", "r²SCAN+rVV10 single point of a slab in our DFT code, 3 runs (177 atoms): 326 to 424 s each on 60 vCPUs (Intel Xeon).", "r²SCAN+rVV10 single point of a slab in our DFT code, 3 runs (81 to 96 atoms): 79 to 299 s each on 16 vCPUs (Intel Xeon).", "r²SCAN+rVV10 relaxation of a slab in our DFT code (96 atoms): 541 s on 16 vCPUs (Intel Xeon).", "r²SCAN+rVV10 single point of a slab in our DFT code (96 atoms): 1,186 s on 16 vCPUs (Intel Xeon).", "r²SCAN+rVV10 single point of the table's slab in our DFT code (96 atoms): 170 s on 16 vCPUs (Intel Xeon)."]}